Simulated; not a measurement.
{"formula": "UTaN2", "space_group": "Pnma", "property": "relaxed structure and formation energy", "method": {"name": "r²SCAN", "program": "dft", "known_error": "On compounds of Pa to Cm in our tests, with or without rVV10, it missed over 50 measured formation enthalpies by 0.07 to 0.08 eV per atom and 147 volumes by 2.2% on average. Its competing phases and elements may have used any of our builds. Put on one zero, their energies agreed within 0.13 meV per atom in nine of ten, but about one magnetic run in fifty ended in another state."}, "notes": ["A learned potential took the relaxation's first steps, and DFT finished it. No distortion of lower symmetry was looked for, except any that an order of spins or orbitals brings, so the crystal may be unstable against one.", "The values with spin–orbit coupling rest on a further run, with no atom moved and the spins started along c. All the others leave it out. With Pa to Cm we haven't tested the coupling's effect on the formation energy against measurement, and it can differ much between functionals and between programs.", "The hull is built from a list of measured and predicted phases of these elements, in the same method. Most of those were relaxed by a learned potential and then loosely by DFT, which in a few left the potential's cell as it was.", "In our tests the cohesive energies of 22 transition metals missed by 0.4 eV per atom on average, and a compound carries its elements' errors in proportion.", "In our tests the cohesive energies of Th to Cm missed by up to 1 eV per atom.", "The states at the Fermi level are averaged over about 0.1 eV.", "A label such as N1 counts that element's sites, in the structure's order.", "The formation energy is relative to α-U, bcc Ta and N₂ molecules.", "Our list of phases has no other structure of this formula, so none was compared.", "The relaxed crystal is itself among the listed phases, one from the Materials Project.", "A partly filled 5f shell has several states in r²SCAN, and a calculation can end in one that is up to 0.1 eV per atom above the lowest, with another gap and another ranking of the magnetic orders. In our tests, r²SCAN's volumes for metals with moments on uranium ran from 4% too small to 7% too large. In our tests against measurement, r²SCAN bound U₂N₃ too strongly, by 0.12 to 0.15 eV per atom, though it had UN's formation energy right.", "The moments on uranium are the spins alone, without the orbital moment, which opposes the spin and is usually as large or larger. The real moments on uranium, and their order, may be quite different, and in many such metals they vanish.", "Uranium has no stable isotope, so this crystal is radioactive.", "DFT can miss strong correlation in the 5f bands of uranium, so the real states at the Fermi level may be quite different.", "r²SCAN can give a metal moments that are too large, or that the real one lacks, and can choose the wrong order."], "structure": {"cell": {"a": 5.702, "b": 3.237, "c": 10.978}, "sites": [["U", "4c", 0.0777, 0.25, 0.1425], ["Ta", "4c", 0.4302, 0.25, 0.8967], ["N", "4c", 0.1672, 0.25, 0.7557], ["N", "4c", 0.257, 0.25, 0.4928]], "relaxed_in": "r²SCAN", "before_relaxation": {"source": "a calculated one from the Materials Project", "space_group": "Pnma", "cell": {"a": 5.719, "b": 3.249, "c": 10.907}, "sites": [["U", "4c", 0.0767, 0.25, 0.143], ["Ta", "4c", 0.4294, 0.25, 0.8983], ["N", "4c", 0.1657, 0.25, 0.7554], ["N", "4c", 0.2603, 0.25, 0.4937]]}}, "values": {"formation_energy_eV_per_atom": -1.486, "energy_above_hull_meV_per_atom": 0, "cohesive_energy_eV_per_atom": 7.24, "band_gap_eV": 0.0, "states_at_fermi_level_per_eV_per_atom": 0.43, "unenhanced_sommerfeld_coefficient_mJ_per_K2_per_mol_of_atoms": 1.01, "density_g_per_cm3": 14.65, "volume_Å3_per_atom": 12.67, "magnetic_order": "antiferromagnetic", "kind_of_order_is_decided_in_this_method": true, "net_moment_μB_per_formula_unit": 0.0, "formation_energy_with_spin_orbit_eV_per_atom": -1.509, "band_gap_with_spin_orbit_eV": 0.0, "states_at_fermi_level_with_spin_orbit_per_eV_per_atom": 0.46, "dimensions_of_bonding": 3, "is_polar": false, "nearest_neighbours_Å": {"Ta–N": 2.15, "U–N": 2.36}, "neighbours": {"U": "7 N at 2.36 to 2.51 Å, 7 Ta at 3.23 to 3.36 Å and 6 U (2 at 3.24, 2 at 3.63 and 2 at 3.70 Å)", "Ta": "5 N at 2.15 to 2.22 Å, 4 Ta (2 at 2.90 and 2 at 3.24 Å) and 7 U at 3.23 to 3.36 Å", "N1": "2 Ta at 2.15 and 2.16 Å (175° apart) and 4 U (2 at 2.41 and 2 at 2.51 Å)", "N2": "3 Ta (2 at 2.21 and 1 at 2.22 Å) and 3 U (1 at 2.36 and 2 at 2.49 Å)"}, "lowest_mixture_of_other_formulas": [{"formula": "TaN", "space_group": "P-62m", "share_of_atoms": 0.5, "formation_energy_eV_per_atom": -1.359, "structure_is_from": "the Materials Project"}, {"formula": "UN", "space_group": "R-3m", "share_of_atoms": 0.5, "formation_energy_eV_per_atom": -1.516, "structure_is_from": "the Materials Project"}], "energy_above_that_mixture_meV_per_atom": -49}, "notes_on_the_results": {"notes": ["Through its 7 N, U shares faces with 2 U, edges with 4 U and 7 Ta, and corners with 4 U and 3 Ta. Through its 5 N, Ta shares edges with 7 U and 2 Ta, and corners with 3 U and 4 Ta (Ta–N–Ta 94 to 175°)."]}, "run_times": {"relaxation_and_ground_state": ["r²SCAN single point, 2 runs (16 atoms): 8 s (216 k-points, light settings) and 10 s (60 k-points, spin-polarised) on 4 vCPUs (AMD EPYC).", "r²SCAN single point, 15 runs (spin-polarised): from 11 s (16 atoms, 216 k-points, light settings) to 2.9 min (32 atoms, 108 k-points, light settings) on 16 vCPUs, summing to 12 min.", "r²SCAN relaxation, 4 runs (spin-polarised): from 3.4 min (16 atoms, 216 k-points, 11 steps) to 12 min (32 atoms, 108 k-points, 8 steps) on 16 vCPUs (Intel Xeon), summing to 29 min.", "r²SCAN single point with band energies (16 atoms, 512 k-points, bands at 315 k-points, spin-polarised): 36 s on 16 vCPUs (AMD EPYC).", "r²SCAN single point with density of states (16 atoms, 135 k-points, 1,080-point k-mesh for the density of states, spin-polarised): 24 s on 16 vCPUs (AMD EPYC).", "r²SCAN+SOC single point with density of states (16 atoms, 135 k-points, 1,080-point k-mesh for the density of states): 60 s on 16 vCPUs (AMD EPYC).", "Together these used 11 vCPU-hours."]}}